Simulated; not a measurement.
{"formula": "C14H10F6N6", "space_group": "C2/c", "property": "Bader charges", "method": {"name": "r²SCAN+rVV10, with Bader's analysis of the density", "program": "our DFT code", "known_error": "In our tests on over 100 crystals, our DFT code's and VASP's mean charges of an element differed by 0.01 e in the median, and by about 0.3 e at most, in perchlorates, where our DFT code's match a calculation with all the electrons."}, "notes": ["Sites are numbered by element in the order of the structure's list, and are given only where an element's atoms differ by 0.05 e or more.", "A Bader charge is not an oxidation state: in a salt it's usually smaller, and in an alloy it also counts how the atoms share the space.", "Our own script averages the atoms' charges, and gives any maximum of the density on a bond between two like atoms of a non-metal or metalloid to those atoms.", "The remaining notes are on the crystal's structure and ground state.", "In a crystal of molecules, the gap in r²SCAN+rVV10 was typically 35 to 45% narrower than by G₀W₀ in our tests."], "values": {"mean_charges_e": {"C": 0.64, "H": 0.09, "N": -0.96, "F": -0.67}, "charges_of_unlike_sites_e": {"C1": 0.07, "C2": 1.22, "C3": 1.01, "C4": 1.87, "C5": 0.0, "C6": 0.57, "C7": -0.01, "C8": 0.4, "H1": 0.09, "H2": 0.14, "H3": 0.06, "H4": 0.12, "H5": 0.05, "H6": 0.1, "N1": -1.27, "N2": -0.9, "N3": -0.71}, "mean_basin_volumes_Å3": {"C": 8.1, "H": 6.3, "N": 13.0, "F": 15.2}}, "structure": {"cell": {"a": 8.263, "b": 15.722, "c": 10.822, "beta": 98.31}, "sites": [["C", "4e", 0, 0.0442, 0.25], ["C", "4e", 0, 0.2138, 0.25], ["C", "8f", 0.0757, 0.0918, 0.3498], ["C", "8f", 0.1052, 0.3691, 0.9389], ["C", "8f", 0.1516, 0.1605, 0.624], ["C", "8f", 0.1896, 0.4529, 0.9556], ["C", "8f", 0.1943, 0.4826, 0.3663], ["C", "8f", 0.2084, 0.0801, 0.5731], ["H", "4e", 0, 0.2829, 0.25], ["H", "4e", 0, 0.9758, 0.25], ["H", "8f", 0.0204, 0.1694, 0.596], ["H", "8f", 0.1425, 0.4824, 0.269], ["H", "8f", 0.1777, 0.1579, 0.7257], ["H", "8f", 0.2131, 0.2159, 0.5916], ["N", "8f", 0.0756, 0.1762, 0.3522], ["N", "8f", 0.1622, 0.0501, 0.4538], ["N", "8f", 0.2233, 0.0282, 0.9356], ["F", "8f", 0.0459, 0.3772, 0.6264], ["F", "8f", 0.0896, 0.3322, 0.048], ["F", "8f", 0.1867, 0.3138, 0.8746]], "relaxed_in": "r²SCAN+rVV10", "starting_structure": "a measured one from the Crystallography Open Database"}, "ground_state": {"method": "r²SCAN+rVV10", "program": "our DFT code", "energy_above_hull_meV_per_atom": 297, "magnetic_order": "none"}, "notes_on_the_results": {"notes": ["The remaining notes are on the crystal's structure and ground state.", "Its volume ends 7% smaller than in the measured structure from which it began. The calculation leaves out thermal and zero-point expansion."]}, "run_times": {"this_property": ["Our DFT code, r²SCAN+rVV10 single point with Bader charges (72 atoms, 60 k-points): 34 s on 16 vCPUs (Intel Xeon)."]}}